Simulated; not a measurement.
{"formula": "Na2Ca3PaTe6", "space_group": "C2/m", "property": "band gap", "method": {"name": "HSE06, without phonons or spin–orbit coupling", "program": "dft", "known_error": "We have no test on such magnets, and in our tests on four magnetic dioxides of actinides HSE06 missed the measured gap by 0.3 eV on average."}, "notes": ["Whether the gap is direct is judged in the zone of the magnetic cell, which is twice as large as the crystal's primitive cell and folds its bands.", "Spin–orbit coupling, which is left out, splits a partly filled f shell, and may change this gap markedly.", "The remaining notes are on the crystal's structure and ground state.", "Few compounds of Pa have been made, so a missing competing phase is likelier than usual.", "A partly filled 5f shell has several states in r²SCAN, and a calculation can end in one that is up to 0.1 eV per atom above the lowest, with another gap and another ranking of the magnetic orders.", "r²SCAN+rVV10 can choose the wrong magnetic order, or give one to a crystal that really has none."], "caution": "The crystal's structure or ground state is in some doubt; see the notes after the results.", "structure": {"cell": {"a": 7.787, "b": 13.471, "c": 7.733, "beta": 109.62}, "sites": [["Na", "4g", 0, 0.1662, 0], ["Ca", "2c", 0, 0, 0.5], ["Ca", "4h", 0, 0.3314, 0.5], ["Pa", "2b", 0, 0.5, 0], ["Te", "4i", 0.2599, 0, 0.2467], ["Te", "8j", 0.2449, 0.3382, 0.25]], "relaxed_in": "r²SCAN+rVV10", "starting_structure": "a calculated one from the Alexandria database"}, "values": {"band_gap_eV": 2.25, "gap_type": "indirect", "least_direct_gap_eV": 2.51, "band_gap_with_spin_orbit_eV": null}, "ground_state": {"method": "r²SCAN+rVV10", "program": "dft", "energy_above_hull_meV_per_atom": 9, "band_gap_eV": 1.0, "band_gap_with_spin_orbit_eV": 0.81, "magnetic_order": "antiferromagnetic"}, "notes_on_the_results": {"notes": ["HSE06 with spin–orbit coupling isn't set up here for magnets. The change that the coupling makes in r²SCAN+rVV10 would leave a gap of 2.06 eV, but what it does to this partly filled shell there needn't hold in HSE06.", "The remaining notes are on the crystal's structure and ground state.", "The ground state's moments on protactinium are the spins alone, without the orbital moments that spin–orbit coupling brings. The real moments on protactinium, and their order, may be quite different, or they may vanish.", "The spins lie 7.7 Å or more apart and hardly couple, so they would be paramagnetic at all but the lowest temperatures.", "The ground state's band edges weren't searched for again with spin–orbit coupling, so its gap with that may be too wide."]}, "run_times": {"this_property": ["HSE06 single point with band energies, 2 runs (24 atoms, 12 k-points, bands at 5 k-points, spin-polarised): 13 to 18 min each on 32 vCPUs (Intel Xeon).", "PBEsol+U single point, 2 runs (24 atoms, 4 k-points, spin-polarised): 30 s to 2.2 min each on 4 vCPUs (Intel Xeon).", "PBEsol+U search for the lowest filling of the orbitals (24 atoms, 4 k-points, spin-polarised, light settings): 11 min on 4 vCPUs (Intel Xeon).", "Together these used 17 vCPU-hours."]}}